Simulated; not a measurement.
{"formula": "BaMgVF6", "space_group": "P-31c", "property": "Bader charges", "method": {"name": "r²SCAN+U (U = 1 eV on V), with Bader's analysis of the density", "program": "our DFT code", "known_error": "In our tests on over 100 crystals, our DFT code's and VASP's mean charges of an element differed by 0.01 e in the median, and by about 0.3 e at most, in perchlorates, where our DFT code's match a calculation with all the electrons."}, "notes": ["A Bader charge is not an oxidation state: in a salt it's usually smaller, and in an alloy it also counts how the atoms share the space.", "Our own script averages the atoms' charges, and gives any maximum of the density on a bond between two like atoms of a non-metal or metalloid to those atoms.", "The remaining notes are on the crystal's structure and ground state.", "In our tests on five chlorides and bromides, the gap in r²SCAN with a U was up to 1.5 eV too narrow. We have tested no fluoride, whose gap may be several eV too narrow.", "r²SCAN+U can choose the wrong magnetic order, or give one to a crystal that really has none."], "caution": "The crystal's structure or ground state is in some doubt; see the notes after the results.", "values": {"mean_charges_e": {"Ba": 1.76, "Mg": 1.79, "V": 1.61, "F": -0.86}, "mean_basin_volumes_Å3": {"Ba": 26.1, "Mg": 4.5, "V": 10.6, "F": 16.3}}, "structure": {"cell": {"a": 5.41, "c": 11.091}, "sites": [["Ba", "2b", 0, 0, 0], ["Mg", "2c", "1/3", "2/3", 0.25], ["V", "2d", "2/3", "1/3", 0.25], ["F", "12i", 0.0132, 0.3782, 0.1498]], "relaxed_in": "r²SCAN+U (U = 1 eV on V)", "starting_structure": "a calculated one from the Alexandria database"}, "ground_state": {"method": "r²SCAN+U", "program": "our DFT code", "energy_above_hull_meV_per_atom": 30, "magnetic_order": "ferromagnetic", "kind_of_order_is_decided_in_this_method": false}, "notes_on_the_results": {"notes": ["The remaining notes are on the crystal's structure and ground state.", "The magnetic order is undecided, since the lowest states are too close to rank with confidence.", "The gap depends on the order: in r²SCAN+U and on the same k-points, another state, with opposed spins and no net moment, has a gap that is 0.10 eV wider."]}, "run_times": {"this_property": ["Our DFT code, r²SCAN+U single point with Bader charges (18 atoms, 196 k-points, spin-polarised): 21 s on 16 vCPUs (AMD EPYC)."]}}